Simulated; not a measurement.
{"material": "amorphous SiO₂/largely crystalline HfO₂ with an oxide layer of 50% Ca and 50% Ga", "family": "dipole layers between amorphous silica and largely crystalline hafnia", "design": {"dopant": "Ca", "codopant": "Ga", "share": 50}, "added_cations_1e14_per_cm2": {"Ca": 3.63, "Ga": 3.63}, "method": "Learned potentials made this structure. NEP89 quenched the two films, and PET-MAD relaxed them, and then, with every mass set to 25 u, melted the middle of the stack at 5000 K, held it at 3200 K for 4.5 ps, cooled it to 1400 K in 9 ps and then to 100 K, and relaxed it. r²SCAN at 500 eV (PAW, Γ point, dipole correction) then relaxed it for up to 12 steps, towards 0.12 eV/Å. Atoms tagged 0 stayed where the potentials put them, and those tagged 2 moved as one body. The undoped stacks' and crystalline oxides' values were calculated beforehand in the DFT code, with the same PAW files. A threshold shift is the vacuum step of a blank, which is the same stack with a layer of HfO₂, less this stack's.", "check_against_measurements": "This method missed its check: for six elements, differences between mean shifts were 0.32 V off, where 0.25 was allowed and predicting no change gives 0.44. That supports a large change's direction, and not its size. The other quantities are unchecked. No measured shift was compared for Ca. No measured shift was compared for Ga.", "limits": "There is no silicon channel, gate metal or fixed charge, and the layer was put at the interface by hand. The potentials have no explicit long-range electrostatics. PET-MAD's energies favour large dipoles more than r²SCAN's do, so it probably exaggerates differences between layers. The slab's free faces can set its gap. The melt's height is fixed by an assumed volume for each oxide, which the added thickness mostly repeats.", "note": "This is one small glass. Its step scatters from glass to glass by 0.6 to 1.2 V, depending on the layer, so only the mean of many is a prediction. A state's shares are as the DFT code divides it among the atoms, and another division would give other shares.", "zero_of_the_shifts": "The blank only adds HfO₂ to HfO₂, which should shift nothing, yet its vacuum step lies 0.26 ± 0.05 V from that of the stack with no layer, for an unknown cause. So the zero of these shifts is unsure by about that much, and those from the blank were mostly more negative than the measured ones.", "threshold_shift_of_all_cells_V": {"mean": -0.454, "standard_error": 0.081, "cells": 127, "mean_from_the_stack_with_no_layer": -0.193}, "r2SCAN": {"vacuum_step_hafnia_less_silica_eV": -2.466, "slab_gap_eV": 3.378, "highest_filled_state_shares": {"O": 0.94, "Si": 0.04, "Hf": 0.0, "Ca": 0.02, "Ga": 0.0}, "lowest_empty_state_shares": {"O": 0.4, "Si": 0.0, "Hf": 0.56, "Ca": 0.02, "Ga": 0.02}, "threshold_shift_V": 0.522, "largest_force_left_eV_per_angstrom": 0.09, "dopants": {"Ca": {"effective_coordination_number": 4.21, "oxygen_bond_angstrom": 2.341, "share_of_its_oxygens_on_Si": 0.41, "share_of_its_oxygens_on_Hf": 0.53}, "Ga": {"effective_coordination_number": 3.86, "oxygen_bond_angstrom": 1.848, "share_of_its_oxygens_on_Si": 0.17, "share_of_its_oxygens_on_Hf": 0.67}}, "Si_O_Si_bridges": 43, "oxygens_on_one_Si": 10, "O_O_bonds": 0}, "structure_from_the_learned_potentials": {"cell_angstrom": [10.5, 10.5, 29.0], "elements": "O O O O O Si Si O Si Si Si Si O O O O O O Si O O O Si O Si Si O Si Si O O O O O O Si O O O O Si O O O O Si Si Si O O O Si Si Si O O O O O O O Si O O O Si O O Si Si O O Hf Hf O Hf Hf O Hf O O O O O Hf O O O O Hf O O Hf Hf Hf Hf Hf O Hf O O Hf Hf O O O O O O O O Hf O O Hf O Hf O O O O O Hf O O Hf O O O O O Hf O O O O Hf O Hf O O O Hf O O Ca Ga O O O O Ca Ga O Ca Ga O Ga O O O Ca", "tags": "111000101010110100111100010011000101110011101011010100111101110001110000212121122211121111122121111122212111222222222221211111122122211121121222111111111111111111", "positions_angstrom": [[7.477, 0.626, 10.165], [0.974, 7.872, 9.886], [5.267, 8.854, 14.744], [3.056, 2.138, 5.536], [9.836, 2.84, 7.829], [6.588, 8.017, 8.786], [6.547, 7.93, 14.473], [6.633, 6.939, 7.581], [1.84, 6.546, 9.51], [5.746, 5.693, 7.093], [3.375, 5.865, 12.161], [9.728, 3.36, 6.274], [9.509, 9.512, 10.596], [2.744, 9.67, 14.029], [7.892, 8.933, 8.631], [2.315, 0.75, 10.951], [4.562, 0.267, 6.703], [6.863, 2.815, 7.769], [6.304, 6.658, 11.622], [1.398, 3.025, 12.044], [6.204, 1.468, 12.27], [6.714, 7.384, 10.251], [1.737, 2.535, 6.37], [1.404, 1.349, 7.446], [3.181, 6.99, 6.949], [8.051, 4.589, 12.963], [0.522, 5.616, 8.778], [4.098, 9.515, 7.57], [0.042, 8.392, 11.108], [2.872, 7.164, 13.072], [2.936, 9.624, 8.722], [5.341, 8.984, 8.459], [10.031, 4.957, 6.4], [9.321, 3.707, 12.358], [1.696, 6.51, 6.548], [0.965, 1.558, 11.398], [3.48, 9.041, 11.407], [1.034, 8.951, 12.239], [3.284, 7.019, 8.584], [5.412, 4.876, 8.455], [3.339, 10.191, 10.263], [0.323, 1.847, 9.94], [4.767, 6.335, 11.466], [1.871, 3.975, 7.138], [3.645, 4.554, 12.996], [6.883, 3.196, 6.174], [10.117, 6.585, 13.326], [0.371, 3.837, 12.965], [3.531, 8.483, 6.447], [3.028, 2.005, 15.093], [0.426, 2.668, 5.414], [2.56, 8.715, 12.723], [5.512, 3.273, 8.569], [0.095, 1.511, 8.401], [7.148, 5.26, 11.824], [6.649, 7.599, 12.89], [7.328, 3.562, 13.964], [0.24, 3.352, 14.548], [6.562, 4.777, 6.044], [4.794, 0.395, 10.174], [10.421, 0.989, 12.448], [8.564, 10.138, 9.431], [9.449, 0.382, 8.304], [4.343, 6.039, 6.369], [8.344, 2.953, 5.566], [6.044, 1.27, 10.696], [5.72, 2.758, 10.072], [2.368, 5.794, 10.826], [0.892, 5.282, 7.24], [4.426, 1.811, 6.327], [4.299, 2.592, 7.75], [5.72, 2.302, 5.479], [7.451, 1.756, 23.156], [0.392, 8.43, 19.505], [2.198, 0.612, 23.575], [0.399, 2.934, 19.479], [3.95, 1.763, 23.156], [5.862, 1.526, 15.641], [9.352, 5.812, 18.5], [2.195, 5.866, 23.583], [0.448, 3.016, 21.577], [9.198, 8.306, 23.525], [5.005, 8.001, 17.502], [7.729, 4.636, 17.833], [4.37, 7.81, 19.483], [5.703, 0.612, 23.579], [10.208, 6.18, 16.632], [2.118, 3.992, 19.863], [10.411, 9.045, 17.494], [7.53, 8.578, 19.301], [6.136, 6.886, 19.4], [0.446, 5.541, 21.769], [3.946, 7.016, 23.153], [1.832, 6.323, 17.133], [9.199, 9.674, 22.047], [6.173, 6.222, 17.302], [7.395, 3.174, 19.352], [5.652, 4.153, 19.944], [9.37, 8.009, 16.071], [6.278, 1.9, 18.38], [9.196, 5.864, 23.586], [0.447, 1.759, 23.156], [5.699, 9.677, 22.05], [7.831, 9.993, 17.753], [5.698, 5.868, 23.583], [9.285, 4.327, 19.934], [6.436, 6.557, 15.376], [2.34, 9.102, 19.777], [7.45, 0.291, 21.758], [5.697, 3.054, 23.53], [9.199, 3.051, 23.539], [2.197, 9.68, 22.047], [2.195, 8.307, 23.519], [0.447, 8.267, 21.566], [7.449, 7.013, 23.155], [0.447, 0.294, 21.761], [9.198, 4.423, 22.064], [7.457, 3.014, 21.577], [5.694, 8.308, 23.525], [0.791, 6.581, 18.882], [3.949, 8.268, 21.567], [9.017, 1.923, 19.12], [9.786, 0.561, 17.78], [8.689, 1.583, 16.368], [9.723, 7.204, 11.877], [1.475, 3.034, 16.073], [0.969, 1.109, 18.957], [7.453, 8.263, 21.569], [3.947, 5.54, 21.77], [7.907, 8.716, 14.944], [3.951, 0.294, 21.763], [5.698, 4.428, 22.061], [2.2, 3.054, 23.531], [5.648, 9.434, 19.88], [9.289, 9.7, 19.882], [3.354, 6.198, 18.713], [0.446, 7.015, 23.153], [8.034, 7.284, 17.559], [3.96, 4.21, 18.857], [9.197, 0.607, 23.577], [0.188, 3.63, 17.567], [7.45, 5.54, 21.769], [2.195, 4.427, 22.06], [3.95, 3.016, 21.574], [5.048, 4.65, 17.261], [5.002, 2.941, 13.583], [4.082, 8.738, 16.065], [8.797, 5.739, 13.888], [9.078, 7.243, 19.805], [2.491, 7.89, 16.299], [3.368, 2.498, 17.848], [8.709, 3.81, 15.829], [2.191, 0.253, 15.321], [2.46, 4.701, 16.306], [3.191, 0.588, 19.062], [4.302, 1.697, 16.474], [0.801, 0.968, 16.254], [7.027, 0.98, 16.946], [3.53, 10.435, 16.742], [10.473, 7.656, 14.459], [0.722, 5.415, 13.081], [8.374, 1.41, 12.987]]}, "structure_after_r2SCAN": {"cell_angstrom": [10.5, 10.5, 29.0], "elements": "O O O O O Si Si O Si Si Si Si O O O O O O Si O O O Si O Si Si O Si Si O O O O O O Si O O O O Si O O O O Si Si Si O O O Si Si Si O O O O O O O Si O O O Si O O Si Si O O Hf Hf O Hf Hf O Hf O O O O O Hf O O O O Hf O O Hf Hf Hf Hf Hf O Hf O O Hf Hf O O O O O O O O Hf O O Hf O Hf O O O O O Hf O O Hf O O O O O Hf O O O O Hf O Hf O O O Hf O O Ca Ga O O O O Ca Ga O Ca Ga O Ga O O O Ca", "tags": "111000101010110100111100010011000101110011101011010100111101110001110000212121122211121111122121111122212111222222222221211111122122211121121222111111111111111111", "positions_angstrom": [[7.485, 0.62, 10.155], [0.987, 7.879, 9.824], [5.237, 8.74, 14.579], [3.056, 2.138, 5.536], [9.836, 2.84, 7.829], [6.588, 8.017, 8.786], [6.51, 7.811, 14.336], [6.633, 6.939, 7.581], [1.842, 6.536, 9.474], [5.746, 5.693, 7.093], [3.37, 5.771, 12.08], [9.728, 3.36, 6.274], [9.515, 9.52, 10.59], [2.77, 9.507, 13.974], [7.892, 8.933, 8.631], [2.332, 0.673, 10.977], [4.562, 0.267, 6.703], [6.863, 2.815, 7.769], [6.288, 6.543, 11.521], [1.424, 2.982, 11.97], [6.198, 1.395, 12.244], [6.732, 7.328, 10.207], [1.737, 2.535, 6.37], [1.404, 1.349, 7.446], [3.181, 6.99, 6.949], [8.041, 4.482, 12.821], [0.522, 5.616, 8.778], [4.098, 9.515, 7.57], [0.039, 8.363, 11.038], [2.888, 7.059, 13.009], [2.936, 9.624, 8.722], [5.341, 8.984, 8.459], [10.031, 4.957, 6.4], [9.321, 3.631, 12.203], [1.696, 6.51, 6.548], [0.993, 1.496, 11.39], [3.491, 8.947, 11.344], [1.037, 8.861, 12.195], [3.284, 7.019, 8.584], [5.412, 4.876, 8.455], [3.353, 10.144, 10.252], [0.328, 1.783, 9.947], [4.752, 6.236, 11.368], [1.871, 3.975, 7.138], [3.635, 4.465, 12.919], [6.883, 3.196, 6.174], [10.077, 6.509, 13.181], [0.353, 3.775, 12.844], [3.531, 8.483, 6.447], [2.972, 1.862, 14.921], [0.426, 2.668, 5.414], [2.568, 8.595, 12.642], [5.512, 3.273, 8.569], [0.095, 1.511, 8.401], [7.11, 5.133, 11.697], [6.66, 7.49, 12.768], [7.348, 3.444, 13.83], [0.202, 3.291, 14.422], [6.562, 4.777, 6.044], [4.794, 0.366, 10.167], [10.487, 0.941, 12.487], [8.568, 10.136, 9.417], [9.449, 0.382, 8.304], [4.343, 6.039, 6.369], [8.344, 2.953, 5.566], [6.039, 1.245, 10.67], [5.716, 2.741, 10.071], [2.341, 5.743, 10.776], [0.892, 5.282, 7.24], [4.426, 1.811, 6.327], [4.299, 2.592, 7.75], [5.72, 2.302, 5.479], [7.416, 1.536, 22.94], [0.354, 8.248, 19.288], [2.163, 0.392, 23.359], [0.361, 2.754, 19.278], [3.915, 1.542, 22.94], [5.809, 1.378, 15.461], [9.312, 5.623, 18.309], [2.16, 5.646, 23.367], [0.412, 2.796, 21.361], [9.163, 8.086, 23.309], [4.957, 7.842, 17.282], [7.678, 4.452, 17.646], [4.31, 7.65, 19.245], [5.667, 0.392, 23.363], [10.148, 6.008, 16.436], [2.082, 3.806, 19.657], [10.374, 8.878, 17.312], [7.483, 8.383, 19.093], [6.065, 6.702, 19.19], [0.41, 5.321, 21.553], [3.91, 6.796, 22.937], [1.767, 6.154, 16.93], [9.163, 9.453, 21.831], [6.116, 6.046, 17.115], [7.34, 2.979, 19.138], [5.604, 3.956, 19.729], [9.311, 7.855, 15.916], [6.233, 1.679, 18.198], [9.16, 5.644, 23.37], [0.412, 1.539, 22.94], [5.664, 9.457, 21.834], [7.791, 9.799, 17.544], [5.662, 5.648, 23.367], [9.24, 4.134, 19.736], [6.383, 6.421, 15.204], [2.306, 8.927, 19.577], [7.415, 0.071, 21.542], [5.662, 2.834, 23.314], [9.164, 2.83, 23.323], [2.162, 9.46, 21.831], [2.159, 8.087, 23.303], [0.412, 8.047, 21.35], [7.413, 6.793, 22.939], [0.412, 0.074, 21.545], [9.162, 4.203, 21.848], [7.422, 2.794, 21.361], [5.659, 8.088, 23.309], [0.752, 6.399, 18.691], [3.913, 8.048, 21.351], [8.98, 1.751, 18.913], [9.734, 0.394, 17.588], [8.625, 1.415, 16.177], [9.697, 7.155, 11.745], [1.443, 2.888, 15.912], [0.934, 0.937, 18.75], [7.417, 8.043, 21.353], [3.912, 5.32, 21.554], [7.857, 8.597, 14.819], [3.916, 0.074, 21.547], [5.663, 4.208, 21.845], [2.164, 2.833, 23.315], [5.614, 9.246, 19.673], [9.244, 9.512, 19.677], [3.314, 6.023, 18.489], [0.411, 6.795, 22.937], [7.98, 7.088, 17.386], [3.914, 4.045, 18.628], [9.161, 0.387, 23.361], [0.14, 3.502, 17.389], [7.415, 5.32, 21.553], [2.16, 4.206, 21.844], [3.914, 2.796, 21.358], [5.029, 4.442, 17.045], [5.008, 2.871, 13.494], [4.005, 8.607, 15.85], [8.763, 5.655, 13.735], [9.05, 7.063, 19.607], [2.434, 7.746, 16.181], [3.309, 2.33, 17.658], [8.685, 3.658, 15.679], [2.122, 0.128, 15.171], [2.452, 4.532, 16.165], [3.171, 0.439, 18.911], [4.25, 1.528, 16.293], [0.726, 0.838, 16.073], [6.974, 0.786, 16.739], [3.474, 10.291, 16.592], [10.436, 7.571, 14.322], [0.693, 5.353, 12.956], [8.372, 1.264, 12.897]]}, "run_times": ["melt and quench of 2 cells with the learned potential PET-MAD, 64 runs (162 atoms): 1,924 to 5,153 s each on 4 vCPUs (AMD EPYC, Intel Xeon).", "r²SCAN relaxation, 127 runs (162 atoms): 104 to 951 s each on 16 vCPUs (AMD EPYC, Intel Xeon).", "HSE06 single point, 4 runs (162 atoms): 453 to 1,264 s each on 16 vCPUs (AMD EPYC, Intel Xeon)."]}